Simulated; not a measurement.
{"formula": "Zr3Cu4Ge2", "space_group": "P-62m", "property": "vacancy", "of": {"defect": "Cu vacancy", "site": ["Cu", "1a", 0, 0, 0], "charge": 0}, "method": {"name": "r²SCAN supercell, relaxed in a fixed cell", "program": "dft", "known_error": "In 25 pure metals the vacancy's energy was 0.3 eV from the measured one on average and up to 1.1 eV off; no alloy or metallic compound was checked, and of magnetic compounds only two oxides, whose O vacancies were 0.3 and 0.9 eV too high."}, "notes": ["It is in a supercell of 54 atoms that repeats every 10.3 Å.", "In the compound the chemical potential of Cu is at most its element's, and wherever it is lower, the vacancy costs less by as much.", "An element's sites are numbered in the order in which the structure lists them."], "structure": {"cell": {"a": 6.404, "c": 4.007}, "sites": [["Zr", "3f", 0.4081, 0, 0], ["Cu", "1a", 0, 0, 0], ["Cu", "3g", 0.7615, 0, 0.5], ["Ge", "2d", "1/3", "2/3", 0.5]], "relaxed_in": "r²SCAN", "starting_structure": "a calculated one from the Materials Project"}, "values": {"formation_energy_with_its_atom_put_in_its_element_eV": 1.08, "the_same_with_no_atom_moved_eV": 1.42, "element_as": "fcc Cu (space group Fm-3m)", "change_of_net_moment_muB": 0.0}, "ground_state": {"method": "r²SCAN", "program": "dft", "energy_above_hull_meV_per_atom": 0, "magnetic_order": "none"}, "notes_on_the_results": {"notes": ["Of the sites that DFT relaxed, the cheapest is Cu1.", "Relaxing moves the nearest atoms: 6 Cu by 0.01 Å inwards; 3 Zr by 0.25 Å inwards.", "A learned potential (PET-OMat) gave DFT its first guesses, and found no other low minimum by pushing the atoms around this vacancy. Also relaxed: Cu2, 0.67 eV higher (its largest move is Cu's 0.07 Å). That comparison is only on the relaxation's coarser k-points."]}, "run_times": {"this_property": ["The learned potential PET-OMat, relaxations of a supercell with a vacancy (53 atoms, 2 defect positions): 45 s on 16 vCPUs (AMD EPYC).", "r²SCAN relaxation in a fixed cell, 3 runs (3×3×3 k-mesh, 4 steps): from 30 s (54 atoms) to 56 s (53 atoms) on 16 vCPUs (AMD EPYC), summing to 2.0 min.", "r²SCAN single point, 7 runs (53 atoms): from 24 s (3×3×3 k-mesh) to 94 s (3×3×3 k-mesh, spin-polarised) on 16 vCPUs (AMD EPYC), summing to 7.2 min.", "r²SCAN single point, 2 runs (9 atoms): 12 s (162 k-points) and 29 s (1,458 k-points) on 4 vCPUs (AMD EPYC).", "Together these used 2.7 vCPU-hours.", "Its runs, timed or not, include those on the perfect crystal, but not any shared ones behind its element's energy."]}}